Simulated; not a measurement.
{"formula": "ScAsO4", "space_group": "I4_1/amd", "property": "orbital make-up of the electronic states", "method": {"name": "r²SCAN, with Löwdin's projections of the states", "program": "our DFT code", "known_error": "In our tests on 61 crystals, our DFT code and VASP agreed within 0.05 eV on a centre and 1 point on a share nine times in ten, but another choice of orbitals often changes a share by 10 to 60% of itself, and typically moves a centre by 0.1 eV, or by 0.3 for an early metal's d and 0.7 for a metal's p."}, "notes": ["Our DFT code projects the states on free atoms' orbitals, made orthogonal by Löwdin's method, and our own script averages over energy, so counts and shares are approximate.", "A shell's centre is the mean energy of the middle 80% of its filled states, over all its element's atoms, and its marks are the means around their 10% and 90% points. Its count includes its share of the bonds, so a formally empty shell has one too.", "What a shell has below the lowest energy that is counted, as in the 2s bands of N, O and F, is left out, so its count can be short.", "Energies are from the valence-band top, and states are counted down to −12 eV, or −17 for As 4s. A shell may have gaps between its marks, so its centre is a mean and needn't be a level. Weight in a distant band can pull a mark far out, and the centre too.", "The shares of the highest filled and the lowest empty state are means over any states that are degenerate with them. Those within 0.3 eV can differ, since a flatter band nearby can outweigh that state.", "The rest of the states lies in shells that aren't named, such as most elements' outer s, or in no orbital, as between the atoms. Most metals' empty p shells aren't projected on, so their neighbours' counts and shares take in part of that weight.", "The d shell of Sc is wide enough to take in part of the neighbours' states, so its weight in the filled states can be too high.", "The remaining notes are on the crystal's structure and ground state.", "The gap in r²SCAN is typically 20 to 30% too narrow, by our tests."], "structure": {"origin_choice": 2, "cell": {"a": 6.726, "c": 6.119}, "sites": [["Sc", "4a", 0, 0.75, 0.125], ["As", "4b", 0, 0.25, 0.375], ["O", "16h", 0, 0.0632, 0.1917]], "relaxed_in": "r²SCAN", "starting_structure": "a calculated one from the Materials Project"}, "values": {"filled_shells": {"Sc 3d": {"electrons_per_atom": 1.1, "centre_eV": -2.71, "lower_mark_eV": -5.7, "upper_mark_eV": -0.9}, "As 4s": {"electrons_per_atom": 0.5, "centre_eV": -8.13, "lower_mark_eV": -8.6, "upper_mark_eV": -6.8}, "As 4p": {"electrons_per_atom": 1.2, "centre_eV": -4.57, "lower_mark_eV": -5.4, "upper_mark_eV": -2.8}, "O 2p": {"electrons_per_atom": 5.0, "centre_eV": -2.21, "lower_mark_eV": -5.5, "upper_mark_eV": -0.5}}, "shares_within_0.3_eV_of_the_valence_band_top_percent": {"O 2p": 98, "Sc 3d": 1, "the rest": 1}, "shares_within_0.3_eV_of_the_conduction_band_bottom_percent": {"As 4s": 29, "Sc 3d": 25, "O 2p": 19, "As 4p": 1, "the rest": 26}, "shares_of_the_highest_filled_state_percent": {"O 2p": 99, "the rest": 1}, "shares_of_the_lowest_empty_state_percent": {"As 4s": 29, "O 2p": 20, "Sc 3d": 17, "the rest": 34}}, "ground_state": {"method": "r²SCAN", "program": "our DFT code", "energy_above_hull_meV_per_atom": 0, "magnetic_order": "none"}, "run_times": {"this_property": ["Our DFT code, r²SCAN single point with density of states (12 atoms, 6×6×6 k-mesh, 12×12×12 k-mesh for the density of states): 5 s on 16 vCPUs (AMD EPYC)."]}}